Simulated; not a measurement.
{"formula": "HfAu4Al3", "space_group": "R-3m", "property": "electric field gradients and quadrupole couplings", "method": {"name": "r²SCAN", "program": "dft", "known_error": "These runs use's own PAW data, which differ from the ground state's."}, "notes": ["The gradients are for atoms at rest. Vzz is the tensor's principal value of largest size. A coupling is the size of eQVzz/h, for the isotope's tabulated quadrupole moment Q (Stone, IAEA, INDC(NDS)-0833, 2021). A site's number counts its element's sites in the structure's order.", "Spin–orbit coupling is left out, which can move the gradients at and beside Hf and Au. In our tests it moved some heavy elements' by next to nothing, and Bi's in Bi₂Se₃ by over half."], "caution": "Some of these results are doubtful; see the notes after them.", "structure": {"cell": {"a": 4.396, "c": 24.408}, "sites": [["Hf", "3a", 0, 0, 0], ["Au", "6c", 0, 0, 0.129], ["Au", "6c", 0, 0, 0.3891], ["Al", "3b", 0, 0, 0.5], ["Al", "6c", 0, 0, 0.2535]], "relaxed_in": "r²SCAN", "starting_structure": "a calculated one from the Alexandria database"}, "values": {"sites": {"Hf": {"Vzz_1e21_V_per_m2": 1.22, "asymmetry": 0.03, "isotope": "177Hf", "quadrupole_coupling_size_MHz": 99.8, "highest_NQR_line_MHz": 21.4}, "Au1": {"Vzz_1e21_V_per_m2": -5.93, "asymmetry": 0.02, "Vzz_axis": "along c", "isotope": "197Au", "quadrupole_coupling_size_MHz": 78.4, "highest_NQR_line_MHz": 39.2}, "Au2": {"Vzz_1e21_V_per_m2": 17.1, "asymmetry": 0.0, "Vzz_axis": "along c (towards a neighbouring Al)", "isotope": "197Au", "quadrupole_coupling_size_MHz": 226, "highest_NQR_line_MHz": 113}, "Al1": {"Vzz_1e21_V_per_m2": 0.71, "asymmetry": 0.02, "isotope": "27Al", "quadrupole_coupling_size_MHz": 2.52, "highest_NQR_line_MHz": 0.757}, "Al2": {"Vzz_1e21_V_per_m2": 2.91, "asymmetry": 0.01, "isotope": "27Al", "quadrupole_coupling_size_MHz": 10.3, "highest_NQR_line_MHz": 3.1}}}, "ground_state": {"method": "r²SCAN", "program": "dft", "energy_above_hull_meV_per_atom": 95, "magnetic_order": "none"}, "notes_on_the_results": {"notes": ["By Löwdin's projections in the DFT code, Au1's d orbitals hold 9.61 electrons, and dxy + dx²−y² − (dxz + dyz)/2 − dz² is −0.02, with z along the axis of Vzz; Au2's d orbitals hold 9.53 electrons, and dxy + dx²−y² − (dxz + dyz)/2 − dz² is −0.03, with z along the axis of Vzz. These counts move charge from anions to cations, so they compare only between sites with like neighbours, and to about 0.03 electron. A positive imbalance makes Vzz more positive, but uneven p orbitals, which aren't counted, often outweigh it.", "The gradient at Au1 and Au2 is less sure than the known error says. Those of linear gold(I) were 11 to 38% too small, and those of square-planar gold(III) up to 1.9 mm/s off, most of all where the measured one is near zero.", "At Hf, Al1 and Al2, a coarser mesh of k-points may change the gradient by up to a quarter, or by 0.04 × 10²¹ V/m² where it is small.", "The remaining notes are on the crystal's structure and ground state.", "The crystal's relaxation began in space group C2/m with 8 atoms in the primitive cell, and ended within 0.03 Å of the higher symmetry of space group R-3m."]}, "run_times": {"this_property": ["r²SCAN single point with electric field gradients (8 atoms, 3,249 k-points): 53 s on 16 vCPUs (Intel Xeon).", "r²SCAN single point with electric field gradients on a coarser k-mesh as a check (8 atoms, 1,536 k-points): 2.4 min on 4 vCPUs (Intel Xeon).", "r²SCAN single point (8 atoms, 720 k-points): 13 s on 16 vCPUs (AMD EPYC).", "Together these used 27 vCPU-minutes."]}}